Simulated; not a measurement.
{"formula": "SrCu2SeS", "space_group": "Cmcm", "property": "optical response and colour of a metal", "method": {"name": "r²SCAN", "program": "dft", "known_error": "In our tests on 21 metals, its reflectance near 633 nm missed the measured one by 4 percentage points in the median, but by 19 to 28 in copper, TiN and AuAl₂, and in an earlier test by 38 in VN."}, "notes": ["The spectrum is that of independent particles, without local fields or spin–orbit coupling. The free electrons' damping isn't calculated, but taken as 0.1 eV. The transitions between bands are smeared by 0.1 eV, and their lifetimes, which would smooth peaks and dips, are left out.", "A reflectance is a flat surface's at normal incidence, and the colour is that of its mirror reflection in daylight. They and ε are means over polarisations. The film is free-standing and has that mean ε, and the sunlight is AM1.5G. The sphere is far smaller than the wavelength, and a value for a range is a mean over photon energy. The dip is the lowest clear local minimum from 390 to 750 nm, and its place is only rough.", "r²SCAN puts the filled d bands of Cu too high, so any transitions from them begin too low, in a true metal by some tenths of an eV.", "The remaining notes are on the crystal's structure and ground state.", "r²SCAN puts Cu's and Ag's filled d levels too high, so such a compound's gap is typically 0.6 to 1.1 eV too narrow, and can close."], "caution": "Some of these results are doubtful; see the notes after them.", "structure": {"cell": {"a": 4.042, "b": 12.211, "c": 7.861}, "sites": [["Sr", "4c", 0, 0.4456, 0.25], ["Cu", "8f", 0, 0.1868, 0.0521], ["Se", "4c", 0, 0.728, 0.25], ["S", "4a", 0, 0, 0]], "relaxed_in": "r²SCAN", "starting_structure": "a calculated one from the Alexandria database"}, "values": {"unscreened_plasma_energy_of_free_electrons_eV": null, "polarisation_of_plasmon_and_onset": "none, as they are those of the mean ε", "lowest_plasmon_eV": null, "interband_onset_eV": null, "reflectance_percent": {"450 nm": 25, "550 nm": 35, "633 nm": 36, "650 nm": 35}, "permittivity_at_633_nm": {"ε1": 8.3, "ε2": 9.6}, "dip_in_reflectance": {"wavelength_nm": 430, "reflectance_percent": 24}, "interband_ε2": {"0.5 eV": 5.2, "0.75 eV": 4.8, "1 eV": 4.1, "1.25 eV": 4.1, "1.5 eV": 6.7, "2 eV": 9.7, "3 eV": 4.4, "5 eV": 6.6}, "colour_CIELAB": {"L*": 65, "a*": -1, "b*": 12, "C*": 12}, "sunlight_absorbed_by_an_opaque_piece_percent": 69, "daylight_through_a_10_nm_film_percent": 50, "width_of_hyperbolic_range_eV": 0.0, "absorption_of_a_small_sphere_in_water_um2_per_um3": {"400 to 700 nm": 12, "700 to 1350 nm": 2.8}, "mean_interband_ε2_from_800_to_2500_nm": 4.8}, "ground_state": {"method": "r²SCAN", "program": "dft", "energy_above_hull_meV_per_atom": 71, "magnetic_order": "none"}, "notes_on_the_results": {"notes": ["In this method it is a semimetal, whose few free carriers depend on how the Fermi level is smeared. Their plasma energy comes out about 0.3 eV (0.5 along a, 0.1 along b and 0.2 along c), which is too rough to count as a value, and the plasmon gets none either.", "Up to 8 eV, the mean ε₂ of the transitions between bands has local peaks of 9.7 at 2.0 eV and 8.4 at 5.7 eV. It is already over 1 at 0.3 eV, the lowest energy that is looked at, so no onset is given.", "At 633 nm, by axis, ε is 10 + 7.0i along a, 8.9 + 1.9i along b and 6.1 + 20i along c. Depending on the polarisation, it reflects 33% along a, 25% along b and 50% along c, a contrast of 24 points by the unrounded values.", "Between 0.5 and 5 eV, a small sphere of it in water absorbs with its most prominent peak at 2.62 eV, where its cross-section for each volume is 17 μm² per μm³ and ε is 1.0 + 5.1i for the polarisation that absorbs most. By 5 eV that cross-section has risen further, to 33. The sphere's plasmon needs ε₁ near −3.5 and a small ε₂.", "From 2.08 eV to 2.46 eV, ε₁ is negative for one polarisation and positive for another, and that is the widest of several such stretches. But to count as hyperbolic it has to be larger in size than ε₂ in both, and no such range is 0.05 eV wide. Within that stretch it comes nearest at 2.24 eV, where ε is 7.2 + 7.3i along a, 9.6 + 2.8i along b and −2.3 + 10i along c."]}, "run_times": {"this_property": ["r²SCAN single point with independent-particle optics (10 atoms, 324 k-points, 138 bands, k·p interpolation between the k-points): 1.8 min on 4 vCPUs (AMD EPYC)."]}}